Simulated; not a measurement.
{"formula": "Pd2InO4", "space_group": "I4_1/a", "property": "Bader charges", "method": {"name": "r²SCAN, with Bader's analysis of the density", "program": "our DFT code", "known_error": "In our tests on over 100 crystals, our DFT code's and VASP's mean charges of an element differed by 0.01 e in the median, and by about 0.3 e at most, in perchlorates, where our DFT code's match a calculation with all the electrons."}, "notes": ["A Bader charge is not an oxidation state: in a salt it's usually smaller, and in an alloy it also counts how the atoms share the space.", "Our own script averages the atoms' charges, and gives any maximum of the density on a bond between two like atoms of a non-metal or metalloid to those atoms.", "Electrons between the atoms, as in an electride, count as an atom's unless the density has a maximum there."], "values": {"mean_charges_e": {"Pd": 1.03, "In": 1.99, "O": -1.01}, "mean_basin_volumes_Å3": {"Pd": 13.1, "In": 11.4, "O": 10.4}}, "structure": {"origin_choice": 2, "cell": {"a": 5.64, "c": 9.983}, "sites": [["Pd", "8c", 0, 0, 0], ["In", "4b", 0, 0.25, 0.625], ["O", "16f", 0.1692, 0.0653, 0.827]], "relaxed_in": "r²SCAN", "starting_structure": "a calculated one, made by putting other elements into a structure from the Materials Project or the Crystallography Open Database and relaxing it with the learned potential PET-OMat"}, "ground_state": {"method": "r²SCAN", "program": "our DFT code", "energy_above_hull_meV_per_atom": 32, "magnetic_order": "none"}, "run_times": {"this_property": ["Our DFT code, r²SCAN single point with Bader charges (14 atoms, 600 k-points): 10 s on 16 vCPUs (AMD EPYC)."]}}